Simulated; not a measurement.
{"formula": "Cs2AmCl6", "space_group": "I4/mmm", "property": "effective masses", "method": {"name": "r²SCAN+rVV10 without spin–orbit coupling or phonons, as the bare bands' conductivity masses, averaged over each edge's carriers at 300 K", "program": "The DFT code and BoltzTraP2 26.3.1", "known_error": "We have no test on magnets or on bands as narrow as its electrons', whose masses depend strongly on the functional, and whose real carriers often hop as small polarons."}, "notes": ["A carrier's mass is the harmonic mean over directions.", "The distance to the next band is the least at one k-point, among the states within 0.1 eV of the edge.", "A density-of-states mass is that of one band with both spins which would hold as many carriers.", "The moments are held in their order, which a real crystal may have lost at 300 K. Another order, even of nearly the same energy, can halve or double a heavy mass.", "In reality an actinide's 5f bands are much changed by spin–orbit coupling and by correlation, which are left out, so the figures for any edge that is made of them are only a rough guide.", "Coordinates of k are in the reciprocal axes of the conventional cell.", "The remaining notes are on the crystal's structure and ground state.", "Nearly all the compounds of Am from which the hull is built are copies of like elements' compounds, so a missing competing phase is likelier than usual.", "A partly filled 5f shell has several states in r²SCAN, and a calculation can end in one that is up to 0.1 eV per atom above the lowest, with another gap and another ranking of the magnetic orders. An order of the 5f electrons can distort a crystal far more here than it really does: in our tests it strained a cubic one by 3.5%. In our tests against measurement, r²SCAN bound trivalent americium too weakly, by about 0.8 eV for each Am atom, and tetravalent by 0.4. So it can make americium divalent where it really isn't.", "r²SCAN puts the filled 5f levels of americium too high and the empty ones too low, so the real gap may be much wider than r²SCAN's, as it was by 1.5 to 2 eV in our tests of three dioxides.", "r²SCAN+rVV10 can choose the wrong magnetic order, or give one to a crystal that really has none."], "caution": "Some of these results are doubtful; see the notes after them.", "values": {"electron_mass_mₑ": 5.4, "electron_masses_by_direction_mₑ": {"in the ab plane": 5.8, "along c": 4.8}, "electron_density_of_states_mass_mₑ": 6.2, "effective_density_of_conduction_states_at_300_K_per_cm3": 3.8e+20, "conduction_bottom_at": "zone-boundary point k = (0.5, 0.5, 0)", "distance_to_the_next_conduction_band_of_its_spin_eV": 0.0, "distance_to_the_conduction_bottom_of_the_other_spin_eV": 2.21, "hole_mass_mₑ": 2.1, "hole_masses_by_direction_mₑ": {"in the ab plane": 3.6, "along c": 1.2}, "hole_density_of_states_mass_mₑ": 1.4, "effective_density_of_valence_states_at_300_K_per_cm3": 4.2e+19, "valence_top_at": "Γ", "distance_to_the_next_valence_band_of_its_spin_eV": 0.5, "distance_to_the_valence_top_of_the_other_spin_eV": 0.88}, "structure": {"cell": {"a": 7.316, "c": 10.645}, "sites": [["Cs", "4d", 0, 0.5, 0.25], ["Am", "2a", 0, 0, 0], ["Cl", "4e", 0, 0, 0.2475], ["Cl", "8h", 0.2485, 0.2485, 0]], "relaxed_in": "r²SCAN+rVV10", "starting_structure": "a guess, made by putting other elements into another crystal's structure, with its cell estimated from like compounds, by learned potentials and a fit to DFT's volumes"}, "ground_state": {"method": "r²SCAN+rVV10", "program": "dft", "energy_above_hull_meV_per_atom": 0, "magnetic_order": "ferromagnetic", "kind_of_order_is_decided_in_this_method": false}, "notes_on_the_results": {"notes": ["The gap of these bands, 0.48 eV, is well under HSE06's, 1.65, so their edges may be other states than the real ones, or have other shapes.", "The remaining notes are on the crystal's structure and ground state.", "The crystal's relaxation began in space group C2/m with 9 atoms in the primitive cell, and didn't keep that symmetry, though it ended within 0.03 Å of some that it had lacked.", "The ground state's moments on americium are the spins alone, without the orbital moments that spin–orbit coupling brings. The real moments on americium, and their order, may be quite different, or they may vanish.", "The starting and relaxed structures are both distorted forms of one more symmetric crystal, but about different axes of it. The given structure, and any values by direction, are those of one domain of that distortion. A mixture of domains, or warmth, could average the distortion out."]}, "run_times": {"this_property": ["r²SCAN+rVV10 single point with band energies, 5 runs (9 atoms, 5×5×5 k-mesh, spin-polarised): from 37 s (bands at 112 k-points) to 1.7 min (bands at 320 k-points) on 16 vCPUs (Intel Xeon), summing to 6.2 min.", "BoltzTraP2, band interpolation and Boltzmann transport (9 atoms, 3 bands, 646 irreducible k-points): 7 s on 4 vCPUs (Intel Xeon).", "Together these used 99 vCPU-minutes."]}}